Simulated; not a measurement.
{"formula": "K3Mo2Br9", "space_group": "P6_3/m", "property": "refractive index and optical absorption", "method": {"name": "r²SCAN+U+rVV10 by independent particles, moved to HSE06's gap, without excitons, local fields, phonons or spin–orbit coupling", "program": "dft", "known_error": "We have no test on magnets, and in our tests on 54 other crystals with direct gaps over 1.2 eV, it missed the refractive index measured below the gap by 3% on average."}, "notes": ["In a magnet one shift for all transitions is crude, and those within an ion's own shell, which colour many such crystals, are missing. Its magnetic order, with its orbitals, has less symmetry than the given structure, and so adds to any difference between polarisations. Domains, or warmth, would average that part out.", "The onsets share the error of HSE06's gap. In our one test on a magnet of a 4d or 5d metal HSE06's gap was about 2 eV wider than the measured one, and in 44 magnetic insulators of 3d metals it missed by 0.7 eV on average.", "The remaining notes are on the crystal's structure and ground state.", "r²SCAN+U+rVV10 can choose the wrong magnetic order, or give one to a crystal that really has none."], "caution": "Some of these results are doubtful; see the notes after them.", "values": {"refractive_index_at_long_wavelengths": 1.94, "electronic_permittivity": 3.75, "refractive_index_at_589_nm": 2.01, "refractive_index_at_589_nm_by_polarisation": {"across c": 2.0, "along c": 2.02}, "birefringence_at_long_wavelengths": 0.017, "birefringence_at_589_nm": 0.021, "abbe_number": 17, "onset_of_direct_absorption_at_1_per_μm_eV": 3.54, "onset_above_band_gap_eV": 0.25, "onset_of_direct_absorption_at_10_per_μm_eV": 4.09, "direct_absorption_at_589_nm_per_μm": 0, "efficiency_of_an_ideal_solar_cell_0.5_μm_thick_by_direct_absorption_percent": 1.2}, "structure": {"cell": {"a": 7.373, "c": 18.609}, "sites": [["K", "2a", 0, 0, 0.25], ["K", "4f", "1/3", "2/3", 0.0567], ["Mo", "4f", "1/3", "2/3", 0.6623], ["Br", "6h", -0.0044, 0.4497, 0.25], ["Br", "12i", 0.1146, 0.3366, 0.5868]], "relaxed_in": "r²SCAN+U+rVV10 (U = 2.7 eV on Mo)", "starting_structure": "a measured one from the Crystallography Open Database"}, "ground_state": {"method": "r²SCAN+U+rVV10", "program": "dft", "energy_above_hull_meV_per_atom": 0, "magnetic_order": "antiferromagnetic"}, "notes_on_the_results": {"notes": ["Every transition is moved up by 0.20 eV, which makes the least direct gap 3.29 eV, as in HSE06. That is also its band gap.", "The transition across r²SCAN+U+rVV10's least direct gap is forbidden or nearly so: its Kane energy 2|p|²/m is under 0.01 eV. The first transition at that point whose mean Kane energy is 1 eV or more lies 1.15 eV higher.", "The polarisations' onsets lie close together: their spread, from where one reaches 1 per μm to where all do, is 0.05 eV.", "Up to 10 eV, the mean ε₂, smoothed, has peaks of 3.0 at 4.5 eV, 4.4 at 5.4 eV, 2.9 at 6.8 eV and 3.8 at 8.6 eV.", "The order of its spins splits polarisations that the given structure makes alike, so the spread of the onsets is unsure, and the birefringence may owe something to that order.", "The remaining notes are on the crystal's structure and ground state.", "The gap in r²SCAN+U+rVV10 may be too narrow, but a U on Mo or W can also open a gap in a crystal that is really a metal.", "A U works against bonds between atoms of Mo or W, and favours moments in their place: in our tests with r²SCAN, it removed the pairs of MoO₂'s measured structure, and took the real La₂Mo₂O₇ from 9 to 67 meV per atom above the hull. Here such atoms have moments and lie near enough to bond, so those moments, the structure and any gap may be false, and the crystal may seem more stable than it is."]}, "run_times": {"this_property": ["HSE06 single point with band energies (56 atoms, 4 k-points, bands at 1 k-point, spin-polarised): 2.1 min on 32 vCPUs (AMD EPYC).", "PBEsol+U single point (56 atoms, 2 k-points, spin-polarised): 31 s on 4 vCPUs (AMD EPYC).", "HSE06 single point (56 atoms, 4 k-points, spin-polarised): 21 min on 32 vCPUs (AMD EPYC).", "r²SCAN+U+rVV10 single point with independent-particle optics (56 atoms, 24 k-points, 342 empty bands, spin-polarised): 2.0 h on 32 vCPUs (AMD EPYC).", "r²SCAN+U+rVV10 single point with independent-particle optics (56 atoms, 24 k-points, 1 k-point for the optics, 164 empty bands, spin-polarised): 5.9 min on 16 vCPUs (AMD EPYC).", "Together these used 78 vCPU-hours."]}}